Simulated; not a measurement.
{"formula": "Ag2TiF6", "space_group": "P4_2/mnm", "property": "point defect", "of": {"defect": "Ag vacancy"}, "method": {"name": "r²SCAN supercell at one k-point, searched from several starting structures in PBEsol, corrected for its size, and set against HSE06's band edges", "program": "VASP 6.6.1, with our DFT code for the band edges and the permittivity, and pydefect 0.10.1 for the correction"}, "notes": ["Charges from +1 to −1 were calculated, in a supercell of 72 atoms whose images lie 10.4 Å apart. There, at one mean-value k-point, away from Γ, VASP relaxed six defect structures with PBEsol, and then, with r²SCAN, the best at each charge that the defect held. A relaxation stops, often at its first step in the second functional, once it is predicted to gain under 4 meV more in the first or 8 meV in the second, and that gain is counted. One that runs out of steps may have up to 50 meV left. The size correction (after Kumagai and Oba) uses a static permittivity of 7.8 to 8.9 by axis.", "The remaining notes are on the crystal's structure and ground state.", "r²SCAN puts Cu's and Ag's filled d levels too high, so such a compound's gap is typically 1 to 2 eV too narrow, and can close."], "caution": "Some of these results are doubtful; see the notes after them.", "structure": {"cell": {"a": 5.188, "c": 10.321}, "sites": [["Ag", "4e", 0, 0, 0.3406], ["Ti", "2a", 0, 0, 0], ["F", "4f", 0.2548, 0.2548, 0], ["F", "8j", 0.3226, 0.3226, 0.3683]], "relaxed_in": "r²SCAN", "starting_structure": "a calculated one from the Alexandria database"}, "values": {"stable_charges": null, "transition_levels": null, "formation_energy_with_fermi_level_at_valence_band_top_eV": null, "formation_energy_with_fermi_level_in_mid_gap_eV": null}, "ground_state": {"method": "r²SCAN", "program": "our DFT code", "energy_above_hull_meV_per_atom": 11, "magnetic_order": "none"}, "notes_on_the_results": {"notes": ["The band edges are HSE06's, by our DFT code, 4.2 eV apart. Aligned by the mean electrostatic potential, HSE06's valence-band top lies 1.02 eV below r²SCAN's, and its conduction-band bottom 0.68 eV above r²SCAN's, whose gap is 2.52 eV with the supercell's settings. Unless it is said below, a deep level stays put while those edges move, so its depth changes by that edge's shift.", "The defect's levels aren't settled, since at a charge of +1 a run didn't finish or didn't settle.", "The study goes on without counting those runs of the defect, so none of the numbers below is settled. That leaves no calculated state at a charge of +1, though one there may be stable. It may lie far lower, so any formation energy below may be far too high, and any charge beyond those that were calculated is a guess. As the Fermi level rises through the gap, the defect's charge goes from 0 to −1. (0/−1) lies 1.53 eV above the valence-band top and 2.69 eV below the conduction-band bottom: its hole traps itself on a single Ag (one with 6 F neighbours). That comes from the closed shell's own orbital, counted from the band edge, which avoids the self-interaction that spreads such a carrier. This level moves with that edge, so HSE06's shift is no part of its depth.", "At a charge of −1, its 6 nearest F (at first 2.38 to 2.52 Å away) move about 0.05 Å outwards. At a charge of 0 the defect has the trapped hole. 78% of its orbital is on one Ag. The Ag's 6 bonds to F, of 2.36 to 2.58 Å, change by between −0.24 and +0.11 Å. The Ag moves 0.34 Å relative to those neighbours.", "Formation energy, not settled: −0.87 eV with the Fermi level in mid-gap (−0.30 eV at the valence-band top and −2.98 eV at the conduction-band bottom), under the conditions of growth that favour the defect most, with a chemical potential, counted from the element at 0 K, of −1.16 eV for Ag, in equilibrium with solid AgTiF₅ (structure by analogy) and solid AgF₂ from the Materials Project. Under the conditions that favour it least, it costs 1.16 eV more. Where the energy is below zero, the defect would form until it had moved the Fermi level.", "At a charge of 0 the defect can capture an electron from the conduction-band bottom, which frees 2.69 eV. Its luminescence isn't settled, since its levels aren't, so these numbers are only for information. The atoms then move, by 8.8 amu^½ Å in mass-weighted distance, and give 0.96 eV to phonons, so the emission peaks at 1.73 eV. Of that relaxation, 0.36 eV is the correction for the cell's size, mostly for the ions' polarisation beyond it. The motion and its forces are only those within the cell. By the forces that set off that motion, the phonons' mean energy is 55 meV, and so the Huang–Rhys factor is 17. That makes the band 0.54 eV wide at half its height in the cold, and 0.61 eV at 300 K. The two states' parabolas cross 0.78 eV up, which is the classical barrier to capture without light. Any error in HSE06's gap passes into these energies.", "At a charge of +1 at least one starting structure didn't settle, or rearranged the whole cell, and is left out.", "The remaining notes are on the crystal's structure and ground state.", "The crystal lies 11 meV per atom above another structure of this formula, one built by analogy with a form of Li₂HfF₆, in space group P-31m."], "on_the_method": {"known_error": "This sort of defect wasn't checked systematically, but donors' levels deeper than 0.1 eV were 0.4 eV from measured ones on average, and anion vacancies' 0.6 eV; formation energies were 0.5 eV off for Schottky and Frenkel pairs, nearly all in halides, and a like calculation of neutral oxygen vacancies was 0.8 eV off."}}, "run_times": {"this_property": ["Our DFT code, r²SCAN single point, 2 runs (18 atoms): 8 s (36 k-points) and 12 s (150 k-points) on 4 vCPUs (Intel Xeon).", "Our DFT code, HSE06 single point with band energies (18 atoms, 75 k-points, bands at 1 k-point): 80 s on 16 vCPUs (Intel Xeon).", "Our DFT code, r²SCAN single point with band energies (18 atoms, 64 k-points, bands at 4 k-points): 11 s on 4 vCPUs (Intel Xeon).", "Our DFT code, r²SCAN DFPT Γ-point phonons, permittivity and Born charges with their ground state (18 atoms, 64 k-points, further k-points of its own for the field's response): 52 s on 16 vCPUs (AMD EPYC).", "pydefect, finite-size charge corrections, 12 runs: 2 to 4 s each on 4 vCPUs (AMD EPYC), summing to 35 s.", "Its runs, timed or not, include those on the perfect crystal, and any on an element, but not those behind its hull of competing phases."]}}